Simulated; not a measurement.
{"material": "Hf0.5Zr0.5O2 with La on 6.25% of the cation sites, Al on 6.25% of the cation sites and compensating vacancies on 3.12% of the O sites, stress-free", "series": ["Hf0.5Zr0.5O2 with n La on cation sites, n Al on cation sites and n anion vacancies, in a cell of 32 formula units, stress-free: the number n changes", "Fluorite oxides with 2 La on cation sites, 2 Al on cation sites and 2 anion vacancies, in a cell of 32 formula units, stress-free: the host changes", "Hf0.5Zr0.5O2 with 2 La on cation sites, 2 X on cation sites and 2 anion vacancies, in a cell of 32 formula units, stress-free: the element X changes"], "method": "Plane-wave PAW DFT in our DFT code, with static nuclei, in a neutral periodic cell of 32 formula units, Hf14Zr14La2Al2O62. Structures were searched with the learned potential PET-MAD, which also proposed the steps, and relaxed on r²SCAN+rVV10's forces at the k-point (¼, ¼, ¼). Values in r²SCAN, PBEsol and LDA are each relaxed again in that functional, on its own lattice, and HSE06's are single points on the r²SCAN+rVV10 structures. Energies, gaps and charges are taken on four k-points that include Γ, after a search for lower electronic states, which also tries spin in the main method, and in the others if the gap is narrow. A gap is between the last filled and the first empty level there, a defect's included. The smooth cutoff is centred at 570 eV, or 510 eV in HSE06. The cell's edges are free and its angles held. The polar phase's long axis is a, its polar and spacer layers alternate along b, and its polar axis is c. Space groups are those of the pure oxides. The starting state was tested for a plateau by relaxing its atoms further, towards 0.001 eV/Å, and then its cell if they moved, and any fall of over 0.5 meV per formula unit was kept. The reversed states and any minimum on a route weren't tested so. The cations are in one fixed quasi-random arrangement. Coordinations are Hoppe's effective ones, with their weighted bond lengths. The dopants' and vacancies' sites aren't searched again in the reversed state, so it can differ in energy. Uniform reversal is a climbing elastic band on which the rows of anions along c are held in step, as is the ions' net shift along a and b. The atoms are otherwise free. A barrier is its top over the starting state. That top wasn't tested for a second unstable direction, so a lower way may lie beside it. The polarisation is half the charge that a reversal moves along c, by Berry phases. Those phases, and the images' and the reversed state's energies, are at (¼, ¼, ¼). The steepest slope is the field along c at which the band's own path would run downhill throughout. Nothing is relaxed in a field, so it only estimates the intrinsic coercive field. Real films switch by nuclei and moving walls, at lower fields. The free path holds no atoms, and its barrier depends on the cell's size. It was searched with PET-MAD, on which its way between the saddles rests. The other methods have only the saddle that is highest in the main one.", "known_errors": ["The checks against measurements give mean differences, for r²SCAN+rVV10 unless another method is named. Our marks were set beforehand. A value's is in brackets, and changes between compositions or stresses have to be within 50% of their size, with 80% going the right way.", "The polarisation by the tetragonal route, against spontaneous ones inferred from Y-doped HfO2 films: 12% off on 3 values (mark 20%). This met our marks.", "That polarisation, against √3 times the remanent one of (111) HfO2 films with Ce, Y or Zr: 2.1 times as large on 5 values (mark 20%); the changes are 46% off; 2 of 2 go the right way. This missed our marks. A remanent value counts only the part of a film that is polar and switches.", "The steepest slope of a uniform reversal's energy against its polarisation, on the route where it's least, against the coercive fields along c of (111) HfO2 films with Ce, Y or Zr: 7.7 times as large on 5 values (mark 50%). This missed our marks. Films switch by nuclei and moving walls.", "Barriers have no measured values. Other dopants weren't checked, nor the effects of vacancies or strain.", "VASP's r²SCAN+rVV10 differs by 4% on 22 barriers (of 74 meV per formula unit on average).", "In undoped crystals, on 24 barriers (of 106 meV per formula unit on average), the differences from the RPA are 5% for r²SCAN+rVV10, 7% for r²SCAN, 5% for PBEsol, 9% for LDA and 12% for HSE06.", "The free path is searched twice, the second time harder, and the lower sound one is kept. ", "Our DFT code warns that the Berry phases' mesh is coarse, but 2×2×4 k-points changed 15 polarisations by 0.3% at most.", "Another quasi-random arrangement of the dopants changed 48 uniform barriers by 11% on average, and 37 meV per formula unit at most."], "doubts": ["Some of these results are doubtful; see the notes after them."], "starting_state": {"r²SCAN+rVV10": {"a_b_c_A": [5.256, 5.063, 5.101], "volume_per_cation_site_A3": 33.94, "by_element": {"La": {"coordination": 7.2, "bond_A": 2.423, "bader_charge_e": 2.15}, "Hf": {"coordination": 6.4, "bond_A": 2.121, "bader_charge_e": 2.72}, "Zr": {"coordination": 6.3, "bond_A": 2.13, "bader_charge_e": 2.68}, "Al": {"coordination": 4.8, "bond_A": 1.888, "bader_charge_e": 2.59}, "O": {"coordination": 3.1, "bond_A": 2.114, "bader_charge_e": -1.37}}, "mean_anion_shifts_from_fluorite_A": {"tetragonal_along_a": 0.327, "polar_along_c": 0.179, "antipolar_along_c": 0.199}}, "gap_eV": {"r²SCAN+rVV10": 4.03, "HSE06": 5.16}}, "uniform_reversal": {"by the tetragonal structure": {"motion": "The threefold oxygens go back through their fluorite sites, and the same layers end polar.", "no_band_to_a_reversed_state": "In r²SCAN+rVV10 the reversed state relaxed to a structure nearer to the tetragonal phase. It ended 0.41 Å rms from the pure tetragonal phase, with 3 atoms over 0.7 Å from its sites, and 24% of the way to the antipolar phase.", "r²SCAN+rVV10": {"tetragonal_minimum": "a distorted one, in which only 19% of the Hf and Zr that could have eight bonds keep them", "anions'_mean_travel_against_the_cations_A": 0.217, "effective_charge_of_an_anion_over_that_travel_e": -1.98, "images": {"charge_switched_uC_per_cm2": [0.0, 5.4, 11.4, 18.4, 26.5, 33.8, 39.2], "energy_meV_per_formula_unit": [0.0, 4.3, 7.5, 3.0, -10.4, -25.7, -33.6], "largest_force_left_eV_per_A": 0.03}}, "top": {"r²SCAN+rVV10": {"a_b_c_A": [5.23, 5.085, 5.096], "volume_per_cation_site_A3": 33.88, "by_element": {"La": {"coordination": 7.4, "bond_A": 2.43, "bader_charge_e": 2.15}, "Hf": {"coordination": 6.2, "bond_A": 2.116, "bader_charge_e": 2.72}, "Zr": {"coordination": 6.3, "bond_A": 2.134, "bader_charge_e": 2.68}, "Al": {"coordination": 4.1, "bond_A": 1.84, "bader_charge_e": 2.59}, "O": {"coordination": 3.1, "bond_A": 2.111, "bader_charge_e": -1.37}}, "mean_anion_shifts_from_fluorite_A": {"tetragonal_along_a": 0.302, "polar_along_c": 0.111, "antipolar_along_c": 0.114}}, "gap_eV": {"r²SCAN+rVV10": 4.12, "HSE06": 5.24}}}, "with the layers changing roles": {"motion": "The spacer layers turn polar as the polar ones turn into spacers. Halfway is the Pbcn structure, or the tetragonal one where the antipolar shift vanishes.", "barrier_meV_per_formula_unit": {"r²SCAN+rVV10": 14.5, "r²SCAN": 12.7, "PBEsol": 18.1, "LDA": 18.1, "HSE06": 16.7}, "polarisation_uC_per_cm2": {"r²SCAN+rVV10": 40.8, "r²SCAN": 38.1, "PBEsol": 41.4, "LDA": 42.3}, "steepest_slope_as_a_field_there_and_back_MV_per_cm": {"r²SCAN+rVV10": [4.4, 5.2], "r²SCAN": [5.5, 5.5], "PBEsol": [4.4, 4.4], "LDA": [6.0, 4.6]}, "reversed_state's_energy_meV_per_formula_unit": {"r²SCAN+rVV10": 2.0, "r²SCAN": 3.6, "PBEsol": 8.1, "LDA": 8.6}, "antipolar_shift_near_halfway_A": {"r²SCAN+rVV10": 0.04, "r²SCAN": 0.03, "PBEsol": 0.03, "LDA": 0.03}, "r²SCAN+rVV10": {"anions'_mean_travel_against_the_cations_A": 0.453, "effective_charge_of_an_anion_over_that_travel_e": -1.97, "images": {"charge_switched_uC_per_cm2": [0.0, 4.4, 9.0, 13.6, 18.4, 23.7, 29.1, 36.4, 43.3, 48.9, 52.6, 57.2, 61.2, 64.5, 71.4, 76.5, 81.7], "energy_meV_per_formula_unit": [0.0, 2.5, 6.8, 10.0, 11.0, 9.4, 6.4, 4.4, 8.7, 10.5, 9.1, 11.6, 14.1, 14.6, 10.6, 5.0, 2.0], "largest_force_left_eV_per_A": 0.07}}, "top": {"r²SCAN+rVV10": {"a_b_c_A": [5.249, 5.086, 5.088], "volume_per_cation_site_A3": 33.96, "by_element": {"La": {"coordination": 6.8, "bond_A": 2.419, "bader_charge_e": 2.15}, "Hf": {"coordination": 6.3, "bond_A": 2.117, "bader_charge_e": 2.72}, "Zr": {"coordination": 6.1, "bond_A": 2.128, "bader_charge_e": 2.68}, "Al": {"coordination": 4.2, "bond_A": 1.835, "bader_charge_e": 2.58}, "O": {"coordination": 3.0, "bond_A": 2.103, "bader_charge_e": -1.37}}, "mean_anion_shifts_from_fluorite_A": {"tetragonal_along_a": 0.331, "polar_along_c": -0.174, "antipolar_along_c": 0.122}}, "gap_eV": {"r²SCAN+rVV10": 4.17, "HSE06": 5.27}}}, "across the cation planes": {"motion": "The threefold oxygens go on through a plane of cations, by the Pbcm structure. That moves charge the opposite way to the other two routes.", "no_band_to_a_reversed_state": "In r²SCAN+rVV10 the reversed state relaxed to a structure nearer to the tetragonal phase. It ended 0.41 Å rms from the pure tetragonal phase, with 4 atoms over 0.7 Å from its sites, and 26% of the way to the antipolar phase."}}, "lowest_free_path_found": {"search": "PET-MAD relaxed 6 paths, towards 1 reversed state. The one that was kept, by its r²SCAN+rVV10 top, began as the route with the layers changing roles, taken as a moving front. It has 2 high summits in PET-MAD, of which r²SCAN+rVV10 refined 1.", "barrier_meV_per_formula_unit": {"r²SCAN+rVV10": 5.5, "r²SCAN": 5.0, "PBEsol": 9.8, "LDA": 10.8, "HSE06": 7.2}, "PET-MAD": {"deepest_well_on_the_way_under_both_polar_states_meV_per_formula_unit": 31}, "r²SCAN+rVV10": {"barrier_eV_per_cell": 0.18, "barrier_over_the_lowest_uniform_one": 0.38, "rows_of_oxygen_at_the_top": {"under a fifth of the way": 0, "on their way": 7, "over four fifths of the way": 9}}, "top": {"r²SCAN+rVV10": {"a_b_c_A": [5.257, 5.078, 5.092], "volume_per_cation_site_A3": 33.99, "by_element": {"La": {"coordination": 6.8, "bond_A": 2.421, "bader_charge_e": 2.14}, "Hf": {"coordination": 6.5, "bond_A": 2.121, "bader_charge_e": 2.72}, "Zr": {"coordination": 6.2, "bond_A": 2.129, "bader_charge_e": 2.68}, "Al": {"coordination": 4.1, "bond_A": 1.831, "bader_charge_e": 2.58}, "O": {"coordination": 3.1, "bond_A": 2.106, "bader_charge_e": -1.37}}, "mean_anion_shifts_from_fluorite_A": {"tetragonal_along_a": 0.341, "polar_along_c": -0.214, "antipolar_along_c": 0.153}}, "gap_eV": {"r²SCAN+rVV10": 4.07, "HSE06": 5.16}}}, "changes": {"from": "Hf0.5Zr0.5O2, stress-free", "the barrier to uniform reversal with the layers changing roles, in meV per formula unit": "Not compared, as the two cases' bands pass by different structures halfway.", "the barrier on the lowest free path found, in meV per formula unit": {"r²SCAN+rVV10": -51.3, "r²SCAN": -56.4, "PBEsol": -46.5, "LDA": -45.1, "methods_agree_on_the_sign": "yes", "note": "The two paths lead to different reversed states, by different routes, which the methods can rank differently."}}, "r²SCAN+rVV10_structure_at_the_top_with_the_layers_changing_roles": {"cell_A": [[10.498, 0.0, 0.0], [0.0, 10.173, 0.0], [0.0, 0.0, 10.177]], "fractional_positions": {"La": "0.9936 0.9944 0.0045; 0.4959 0.5189 0.5295", "Hf": "0.0240 0.0065 0.5356; 0.9847 0.2660 0.7768; 0.0218 0.4971 0.5194; 0.9828 0.7694 0.2818; 0.2487 0.2583 0.4998; 0.2430 0.7443 0.4917; 0.4940 0.2531 0.2794; 0.4882 0.2443 0.7629; 0.5100 0.4982 0.0225; 0.4886 0.7568 0.2670; 0.7457 0.0193 0.7582; 0.7487 0.2603 0.0272; 0.7590 0.2751 0.5320; 0.7576 0.7502 0.0302", "Zr": "0.9764 0.2564 0.2728; 0.0097 0.4922 0.0365; 0.0285 0.7361 0.7528; 0.2431 0.9970 0.2581; 0.2517 0.0070 0.7705; 0.2665 0.2594 0.0424; 0.2381 0.4724 0.7848; 0.2558 0.7458 0.0278; 0.5133 0.0013 0.0150; 0.5214 0.9787 0.5224; 0.7390 0.0058 0.2766; 0.7419 0.5052 0.2770; 0.7430 0.5127 0.7816; 0.7741 0.7701 0.5390", "Al": "0.2391 0.4986 0.2627; 0.4569 0.7315 0.7921", "O": "0.1581 0.1100 0.1190; 0.0814 0.1397 0.3892; 0.1823 0.1018 0.6063; 0.0906 0.1039 0.8317; 0.1043 0.3609 0.1575; 0.1609 0.4031 0.3971; 0.1053 0.3606 0.6458; 0.1391 0.3477 0.9064; 0.1791 0.5880 0.1179; 0.0901 0.6386 0.3833; 0.1786 0.6020 0.6254; 0.0865 0.5877 0.8676; 0.1135 0.8449 0.1452; 0.1359 0.8874 0.3887; 0.1392 0.8619 0.6327; 0.1531 0.8527 0.8829; 0.4151 0.1432 0.1255; 0.3291 0.1349 0.3646; 0.4140 0.0834 0.6536; 0.3413 0.1355 0.8896; 0.3541 0.3949 0.1684; 0.4048 0.3508 0.4188; 0.3471 0.3543 0.6588; 0.3954 0.3775 0.9037; 0.4228 0.6530 0.1125; 0.3326 0.6202 0.3626; 0.4052 0.7394 0.6253; 0.3351 0.6295 0.8698; 0.3565 0.8925 0.1278; 0.3846 0.8758 0.3949; 0.4200 0.8831 0.8666; 0.6575 0.1101 0.1246; 0.5748 0.0939 0.3694; 0.6520 0.1275 0.6165; 0.5971 0.1261 0.8757; 0.5998 0.3614 0.1447; 0.6503 0.3651 0.3933; 0.6147 0.3678 0.6641; 0.6474 0.3882 0.9067; 0.6728 0.5935 0.1027; 0.5845 0.6095 0.3418; 0.6882 0.6141 0.6158; 0.5815 0.6320 0.8623; 0.6023 0.8599 0.1407; 0.6454 0.8589 0.3997; 0.6386 0.8803 0.6533; 0.7157 0.9103 0.9203; 0.8942 0.1449 0.1352; 0.8190 0.1562 0.3760; 0.9072 0.1486 0.6239; 0.8448 0.1519 0.8769; 0.8519 0.3888 0.1468; 0.8981 0.3974 0.3996; 0.8642 0.4014 0.6514; 0.8917 0.3980 0.8997; 0.9216 0.6452 0.1255; 0.8308 0.6588 0.3685; 0.9348 0.6554 0.6038; 0.8498 0.6758 0.8663; 0.8498 0.8768 0.1592; 0.8947 0.9027 0.4149; 0.8941 0.8961 0.6872"}}, "notes_on_the_results": {"doubts": ["The cell that is listed as the polar phase is strongly distorted, and lies 33% of the way to the tetragonal phase. The other energies count from it.", "On the route with the layers changing roles, in r²SCAN+rVV10, r²SCAN, PBEsol and LDA, an atom ends on another site than its own, as when it fills a vacancy. That hop is part of the route's energies and of the charge that it moves.", "In PET-MAD the free path passes through a structure 31 meV per formula unit below both polar states. The barrier that is given counts from the start, and the climb out of that structure is larger."]}, "run_times": ["tighter r²SCAN+rVV10 relaxations of the phases in our DFT code, 12 runs (94 atoms): 47 to 193 s each on 8 vCPUs (AMD EPYC, Intel Xeon).", "one route's r²SCAN+rVV10 relaxations and elastic bands in our DFT code, with starts and steps from PET-MAD, 3 runs (94 atoms): 591 to 1,888 s each on 8 vCPUs (AMD EPYC, Intel Xeon).", "a search for paths with PET-MAD, and its r²SCAN+rVV10 saddles in our DFT code, 2 runs (94 atoms): 362 to 1,078 s each on 16 vCPUs (AMD EPYC, Intel Xeon).", "r²SCAN+rVV10 single points in our DFT code, with a search for lower electronic states and Bader charges (94 atoms): 3,642 s on 8 vCPUs (Intel Xeon).", "the phases, bands and saddle relaxed again in r²SCAN, in our DFT code, with steps from PET-MAD (94 atoms): 2,191 s on 8 vCPUs (Intel Xeon).", "tighter r²SCAN relaxations of the phases in our DFT code (94 atoms): 975 s on 8 vCPUs (Intel Xeon).", "r²SCAN single points in our DFT code, with a search for lower electronic states (94 atoms): 791 s on 8 vCPUs (Intel Xeon).", "the phases, bands and saddle relaxed again in PBEsol, in our DFT code, with steps from PET-MAD (94 atoms): 1,432 s on 8 vCPUs (Intel Xeon).", "tighter PBEsol relaxations of the phases in our DFT code (94 atoms): 305 s on 8 vCPUs (Intel Xeon).", "PBEsol single points in our DFT code, with a search for lower electronic states (94 atoms): 194 s on 8 vCPUs (Intel Xeon).", "the phases, bands and saddle relaxed again in LDA, in our DFT code, with steps from PET-MAD (94 atoms): 1,807 s on 8 vCPUs (Intel Xeon).", "tighter LDA relaxations of the phases in our DFT code (94 atoms): 409 s on 8 vCPUs (Intel Xeon).", "LDA single points in our DFT code, with a search for lower electronic states (94 atoms): 121 s on 8 vCPUs (Intel Xeon).", "HSE06 single points in our DFT code, with a search for lower electronic states (94 atoms): 4,406 s on 16 vCPUs (Intel Xeon).", "r²SCAN+rVV10 single points in our DFT code, with a search for lower electronic states and Berry phases (94 atoms): 1,686 s on 8 vCPUs (Intel Xeon).", "r²SCAN single points in our DFT code, with a search for lower electronic states and Berry phases (94 atoms): 837 s on 8 vCPUs (AMD EPYC).", "PBEsol single points in our DFT code, with a search for lower electronic states and Berry phases (94 atoms): 653 s on 8 vCPUs (Intel Xeon).", "LDA single points in our DFT code, with a search for lower electronic states and Berry phases (94 atoms): 204 s on 8 vCPUs (AMD EPYC).", "r²SCAN+rVV10 single points in our DFT code, with a search for lower electronic states, 2 runs (94 atoms): 206 to 367 s each on 8 vCPUs (AMD EPYC, Intel Xeon)."]}